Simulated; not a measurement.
{"formula": "Nb2Mn3Ga", "space_group": "C2", "property": "magnetic moments under pressure", "method": {"name": "r²SCAN, from cells of slightly less and more volume with the shape and atoms relaxed, at 0 K", "program": "dft", "known_error": "In our tests of r²SCAN on three strongly magnetic metals, the net moment's fall with pressure was within 12% of the measured one in two of them, but three times too small in YFe₂, and in 29 crystals whose d ln m/d ln V was 1 or more, another meta-GGA found no magnetic order in half, and typically differed by a factor of two in the rest."}, "notes": ["r²SCAN can give V, Cr or Mn moments that are too large, or that the real metal lacks, and may then make it far too soft. In one test, on ten metals in which a third or more of the atoms were of those elements and had at least 1 μB, three bulk moduli were 24 to 43% below the measured ones, and the rest within 18%.", "The remaining notes are on the crystal's structure and ground state.", "A non-collinear magnetic order, of which none was calculated, may be lower.", "r²SCAN can give a metal moments that are too large, or that the real one lacks, and can choose the wrong order.", "r²SCAN's large moments on Mn made several metals' volumes over 5% too large in our tests."], "values": {"log_moment_slope_with_log_volume": 1.55, "hydrostatic_bulk_modulus_GPa": 122}, "structure": {"cell": {"a": 8.713, "b": 4.934, "c": 5.104, "beta": 125.3}, "sites": [["Nb", "4c", 0.1274, 0, 0.3753], ["Mn", "2a", 0, 0.4903, 0], ["Mn", "4c", 0.2487, 0.2174, 0.9894], ["Ga", "2b", 0, 0.4899, 0.5]], "relaxed_in": "r²SCAN", "starting_structure": "a calculated one from the Alexandria database"}, "ground_state": {"method": "r²SCAN", "program": "dft", "energy_above_hull_meV_per_atom": 15, "magnetic_order": "antiferromagnetic"}, "notes_on_the_results": {"notes": ["With 2% less and more volume (steps of 0.02 in ln V), and the shape and atoms relaxed, in the same magnetic order, the pressure changes by +2.52 and −2.35 GPa, which is a bulk modulus of 122 GPa. Each 1% of volume changes a by 0.36%, b by 0.34% and c by 0.33%, and the angles too.", "The integral of the spin density's size, which is 1.79 μB per atom, changes by −3.21% when squeezed and by +2.98% when stretched, so d ln m/d ln V is 1.55.", "The remaining notes are on the crystal's structure and ground state.", "The crystal's relaxation began in space group R-3m with 6 atoms in the primitive cell, and didn't keep that symmetry."]}, "run_times": {"this_property": ["r²SCAN relaxation in a fixed cell, 7 runs (12 atoms, 490 k-points, spin-polarised): from 28 s (1 step) to 2.5 min (5 steps) on 16 vCPUs, summing to 7.8 min."]}}